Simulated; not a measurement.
{"formula": "HfZrFe", "space_group": "C2/m", "property": "magnetic ground state among collinear orders", "method": {"name": "r²SCAN", "program": "dft", "known_error": "On metals of V to Ni other than oxides and halides in our tests, it told rightly whether a magnet has a net moment or is an antiferromagnet in 82 of 96, made strong magnets' net moments 14% too large on average, and gave moments to 13 of 22 that have no magnetic order. Its competing phases and elements may have used any of our builds. Put on one zero, their energies agreed within 0.13 meV per atom in nine of ten, but about one magnetic run in fifty ended in another state."}, "notes": ["The moments are spins alone, and a site's is that within a sphere whose radius is about 0.4 of its atom's shortest bond.", "The values with spin–orbit coupling rest on a further run, with no atom moved and the spins started along c. All the others leave it out.", "r²SCAN puts the magnetic metals Cr, Fe and Co too low in energy beside many of their compounds, so one that has been made can seem unstable, most of all where that element is among its competing phases.", "Plain r²SCAN's moments in the antiferromagnetic metals that we tested were about right where the measured ones are large, but 1 to 2 μB too high where those are about 2 μB or less. Plain r²SCAN also gives moments, small or large, to many metals that have no magnetic order."], "caution": "Some of these results are doubtful; see the notes after them.", "structure": {"cell": {"a": 10.973, "b": 3.299, "c": 7.469, "beta": 123.65}, "sites": [["Hf", "4i", 0.0886, 0, 0.3794], ["Zr", "4i", 0.3405, 0, 0.9288], ["Fe", "4i", 0.3647, 0, 0.3185]], "relaxed_in": "r²SCAN", "starting_structure": "a calculated one from the Alexandria database"}, "values": {"magnetic_order": "antiferromagnetic", "kind_of_order_is_decided_in_this_method": true, "net_moment_μB_per_formula_unit": 0.0, "site_moments_μB": {"Hf": [0.12, -0.12], "Zr": [0.18, -0.18], "Fe": [1.6, -1.6]}, "with_spin_orbit": {"sizes_of_spin_moments_μB": {"Zr": 0.18, "Fe": 1.6}}, "without_it_on_the_same_k_points": {"sizes_of_spin_moments_μB": {"Zr": 0.19, "Fe": 1.61}}, "list_of_orders": [{"order": "the ground state's order (spins opposed in none of the Fe–Fe pairs at 2.62 Å, all at 4.37 Å and all at 4.86 Å)", "energy_meV_per_magnetic_atom": 0.0}, {"order": "parallel spins", "energy_meV_per_magnetic_atom": 0}, {"order": "spins opposed in none of the Fe–Fe pairs at 2.62 Å, half at 4.37 Å and all at 4.86 Å", "energy_meV_per_magnetic_atom": 10.4}, {"order": "spins opposed in all of the Fe–Fe pairs at 2.62 Å, all at 4.37 Å and none at 4.86 Å", "energy_meV_per_magnetic_atom": 16.2}]}, "ground_state": {"method": "r²SCAN", "program": "dft", "energy_above_hull_meV_per_atom": 161}, "notes_on_the_results": {"notes": ["By their coarse meshes of k-points, the list's energies can be several meV off.", "Spins are parallel out to 4.26 Å, and opposed in all of the Fe–Fe pairs at 4.29 Å and in all at 4.90 Å. The spins form alternating (010) layers, 1.6 Å apart.", "This is the lowest state found from 19 collinear starts. The list's distances and energies, per Fe, are from rougher runs with fewer k-points, on the structure relaxed from parallel spins. With the two compared states relaxed and with the full k-points, this state lies 8.3 meV per Fe below parallel spins. The list leaves out further states, from +16.6 up."]}}